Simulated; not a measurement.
{"material": "amorphous Si₈₀La₂₀ oxynitride with 62% N", "family": "silicate glasses and oxynitrides", "design": {"base": "Si", "second": "La", "second_percent": 20, "third": null, "third_percent": 0, "fourth": null, "fourth_percent": 0, "nitrogen": 62}, "nominal_atomic_percent": {"La": 8.16, "N": 36.7, "O": 22.49, "Si": 32.65}, "method": "The learned potential PET-MAD-S 1.6 cooled 6 melts of about 98 atoms (starting temperature 3900 to 4100 K) at 86 to 90 K/ps, with its pressure corrected to DFT's, to 45% of their starting temperature, and then to 300 K in a few ps. r²SCAN+rVV10 then relaxed each glass's atoms and volume at 0 K. Springs kept the hot anions from pairing. So fast a quench leaves more disorder than a real glass has, and the composition may really crystallise or unmix. VASP then calculated the cells in r²SCAN+rVV10 at one k-point, without spin. A cell counts as relaxed if no force is over 0.15 eV/Å. A learned potential proposes how the ions follow a strain or a field, and directions in which it slides are pinned. That can leave one cell's modulus a fifth too high. The moduli are Voigt's averages, an upper bound. Neighbours are counted within 1.32 times the cation's usual distance to its three nearest anions, and their means are over the cations. The mean bond length averages each kind of bond's median. The formation energy is from the elements' crystals and molecules, whose runs had their own cutoff and k-meshes, with no correction. ε∞ and the Born charges are plain r²SCAN's. The spectrum is VASP's r²SCAN+U, with a U of 3 eV on La's 4f shell, in Dudarev's form. It is of independent electrons on a 2×2×2 mesh, with the empty bands raised by HSE06's shift from r²SCAN+U's levels. Tauc's line is fitted where α is 30,000 to 200,000 per cm, and no gap is given where it ends well below the cells' lowest transitions. The index is at 633 nm, from ε∞ in a finite field, with that spectrum's dispersion.", "check_against_measurements": {"summary": "Against measurements on dense films and bulk glasses of oxides and oxynitrides, this method's mean error, and its root-mean-square error in a change, were: density 1% low and 5% (45 cases); Young's modulus 18% low and 21% (29 cases); index 1% high and 3% (34 cases); dielectric constant κ 3% low and 37% (76 cases); Tauc gap 13% low and 23% (31 cases, and 1 with no value). Over amorphous materials of all sorts, they were 1% high and 2% for 50 bond lengths, and 1% high and 13% for 53 coordination numbers. No formation energy or thermal conductivity was compared. Those cases had no U on La, so the Tauc gap and the index with it haven't been compared with measurements.", "properties": {"density": {"bar": "met", "least_change_taken_as_resolved": "12%"}, "Young's modulus": {"bar": "missed, with an error in a change of 21% (23% among films), against a bar of 11% and 64% for predicting no change", "least_change_taken_as_resolved": "26%"}, "refractive index": {"bar": "missed, with an error in a change of 4.1% among films, against a bar of 3.5% and 19% for predicting no change", "least_change_taken_as_resolved": "7%"}, "dielectric constant κ": {"bar": "missed, with an error in a change of 37% (45% among films), against a bar of 15% and 90% for predicting no change", "least_change_taken_as_resolved": "45%"}, "Tauc gap": {"bar": "missed, with an error in a change of 23%, against a bar of 9% and 39% for predicting no change", "least_change_taken_as_resolved": "26%"}, "mean bond length": {"bar": "missed, with an error in a change of 2.7% among films, against a bar of 2% and 22% for predicting no change", "least_change_taken_as_resolved": "4%"}, "mean coordination number": {"bar": "missed, with an error in a change of 13% (15% among films), against a bar of 10% and 69% for predicting no change", "least_change_taken_as_resolved": "17%"}}}, "density_g_per_cm3": {"mean": 3.771, "standard_error": 0.022, "cells": 6}, "youngs_modulus_gpa": {"mean": 140.312, "standard_error": 6.469, "cells": 6}, "refractive_index": {"mean": 1.957, "standard_error": 0.006, "cells": 4}, "static_dielectric_constant": {"mean": 11.98, "standard_error": 0.402, "cells": 4}, "tauc_gap_ev": {"mean": 4.404, "standard_error": 0.078, "cells": 4}, "mean_coordination": {"mean": 4.604, "standard_error": 0.042, "cells": 6}, "mean_bond_length_angstrom": {"mean": 1.98, "standard_error": 0.012, "cells": 6}, "formation_energy_ev_per_atom": {"mean": -1.92, "standard_error": 0.007, "cells": 6}, "reuss_lower_bound_on_youngs_modulus_gpa": 131.004, "neighbours": {"La": {"N": {"number": 4.146, "median_distance_angstrom": 2.624}, "O": {"number": 2.938, "median_distance_angstrom": 2.568}}, "N": {"La": {"number": 0.921, "median_distance_angstrom": 2.624}, "Si": {"number": 2.486, "median_distance_angstrom": 1.725}}, "O": {"La": {"number": 1.068, "median_distance_angstrom": 2.568}, "Si": {"number": 1.727, "median_distance_angstrom": 1.656}}, "Si": {"N": {"number": 2.797, "median_distance_angstrom": 1.725}, "O": {"number": 1.188, "median_distance_angstrom": 1.656}}}, "spectrum": {"note": "Near and below the gap it includes the defect states that so fast a quench leaves.", "photon_energy_ev": [3.4, 3.9, 4.4, 4.9, 5.4, 5.9, 6.4, 6.9, 7.4], "epsilon_2": [0.0, 0.001, 0.045, 0.229, 0.545, 1.158, 1.849, 2.514, 2.828]}, "notes_on_the_results": {"remarks": ["HSE06's highest filled and lowest empty levels at Γ, which may be a defect's, lie 3.78, 4.18, 4.04, 4.16 eV apart in the cells. It puts the six levels on each side of the gap 0.93 eV further apart, on average, than r²SCAN+U does.", "Tauc's line is fitted to the cells' mean r²SCAN+U spectrum of independent electrons, raised by that much, where α is 30,000 to 200,000 cm⁻¹. α first reaches 10,000 cm⁻¹ at 4.65 eV and 100,000 cm⁻¹ at 5.65 eV.", "The cells' own indices are 1.948, 1.970, 1.965, 1.945, and those cells' mean density is 3.752 g/cm³."]}, "run_times": ["melt and quench on the learned potential PET-MAD-S 1.6 (with VASP's single points, to correct its pressure), 6 runs (98 atoms): 4,483 to 6,243 s each on 4 vCPUs (AMD EPYC, Intel Xeon).", "r²SCAN+rVV10 relaxation in VASP, 6 runs (98 atoms): 211 to 3,612 s each on 16 vCPUs (AMD EPYC, Intel Xeon).", "r²SCAN response to a field in VASP, 4 runs (98 atoms): 1,057 to 2,332 s each on 16 vCPUs (AMD EPYC, Intel Xeon).", "r²SCAN+rVV10 force constants in VASP, 4 runs (98 atoms): 633 to 753 s each on 16 vCPUs (AMD EPYC).", "r²SCAN+rVV10 elastic constants in VASP, 6 runs (98 atoms): 583 to 2,440 s each on 16 vCPUs (AMD EPYC).", "HSE06 levels in VASP, 4 runs (98 atoms): 186 to 259 s each on 16 vCPUs (AMD EPYC).", "r²SCAN+U levels in VASP, 4 runs (98 atoms): 119 to 312 s each on 4 vCPUs (AMD EPYC, Intel Xeon).", "r²SCAN+U optical spectrum in VASP, 4 runs (98 atoms): 486 to 852 s each on 16 vCPUs (AMD EPYC, Intel Xeon)."]}